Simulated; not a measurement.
{"defect": "La in place of Zr", "place": "8.5 Å from the electrode's outer plane at interface 1, in the monoclinic ZrO₂", "stack": "monoclinic ZrO₂(010) between TiN(001) electrodes with 5.5 more O per nm²", "series": ["La in place of the oxide's cation, in a stack of monoclinic ZrO₂(010) between TiN(001) electrodes with 5.5 more O per nm², by its depth"], "model": "The clean cell has 300 atoms and an area of 108 Å², with sides of 10.7 and 10.8 Å. It repeats the electrode and the oxide with no vacuum, so it's a shorted capacitor with two interfaces, whose outer planes of metal are 22.0 Å apart. The electrode is 5 atomic planes of rock-salt TiN(001). It's strained by +3.3% and −2.3% in the plane, to fit the oxide, which has r²SCAN's lattice. The oxide has 6 O atoms beyond its formula for each interface. From interface 1 to 2, its planes of 8 cations have 14, 16, 16, 16, 16, 16, 16 and 14 O atoms before, between and after them. The learned potential PET-MAD annealed its faces from 2200 K, with springs that kept the electrode whole and the layers from mixing. r²SCAN took the lowest of 3 such stacks, tried 14 local disturbances on it (none of the last round lowered it by over 0.06 eV), and relaxed its atoms and period. It is one model, and a real interface has many structures.", "method": "Plane-wave PAW DFT, with waves that fade out about a cutoff of 510 eV and end at 561, a shifted 2×2×1 k-mesh and 0.2 eV of Gaussian smearing, extrapolated to none. The meta-GGA r²SCAN and the screened hybrid HSE06 each relaxed all the atoms, and the meta-GGA LAK is a single point on r²SCAN's structures. Each functional's last run had a search for lower electronic states, and a free spin unless a note says otherwise. A hybrid gives the oxide the widest gap of these, and is the least suited to the metal. The learned potential PET-MAD relaxed 14 starts at this site. r²SCAN relaxed 1 of the resulting forms, and then the lowest with its ions moved as for a higher and a lower charge. HSE06 began from r²SCAN's lowest, from any near rival of another charge, and with those moves if a level lay near the Fermi level. Before r²SCAN's lowest form was chosen, another learned potential relaxed 64 distortions of the best so far, which gave no new form to try. The lattice is the clean stack's. Every formation energy includes r²SCAN's step to a 4×4×1 mesh, which is −0.04 eV. The oxide's band edges are its bulk's in the same functional, lined up by the potential at its inner atoms. The cell is neutral, so any charge on the defect comes from the electrodes, whose Fermi level sets it. Every value is for this cell's 9.2 × 10¹³ defects per cm², with no correction to a lone defect. Inside the oxide that density favours smaller charges, lowers a positive defect's levels and raises a negative one's. No value has vibrations or temperature.", "known_errors": "Against 10 measured barriers for electrons, in stacks with stoichiometric interfaces, HSE06 was 1.34 eV off on average (42% of their size), mostly too low. That failed our check, as it did no better between like cases than predicting no change. Against 8 measured barriers for electrons, in stacks with oxidised interfaces, HSE06 was 0.80 eV off on average (25% of their size), mostly too low. That failed our check, as it did no better between like cases than predicting no change. A defect's shift of the barrier had the measured sign in 9 of 9 cases in HSE06, as a median over sites, though 7 of those medians were under 0.1 eV. No formation energy or size of a shift was checked. Where this model's barriers differ from a real gate's, a defect inside the oxide can take another charge there, and its energy differs by about its charge times that. In r²SCAN, doubling the cell's area (at one k-point) lowered the formation energies of charged defects inside the oxide by 0.07 to 0.21 eV in HfO₂ (four cases, averaging 3.5% of their mean size) and by 0.4 to 0.5 eV in SiO₂ (three, 23%). It moved two in amorphous Al₂O₃ by −0.1 and +0.7 eV, the second of which had rebuilt the small cell's glass, and two at an interface by up to 0.06 eV. A harder search, from other random starts, agreed within 0.02 eV in 22 of 23 sampled cases, and lowered one O vacancy in a glass by 1.4 eV (23%). Both used only PET-MAD. Further starts from another learned potential lowered 5 of 50 cases by over 0.1 eV, by a median of 0.4 eV (19%) and up to 4.8, and the method says whether this case had those. No search annealed, so a lower form can still be missed, above all in a glass.", "conventions": "A formation energy exchanges atoms with double hcp La and hcp Zr. A solid element has its r²SCAN structure and no spin, and a hybrid's energy for a metal is a doubtful zero. Edges and peaks count from the Fermi level, and the near atoms' places from the defect, with z rising through the oxide from interface 1 to 2. The barrier runs from the Fermi level to the oxide's conduction edge, and HSE06's is for its own relaxed stack. The bands' shift fades towards a far electrode because the two are shorted. A peak is one in the density of Kohn–Sham states on the oxide's atoms near the defect, between −5 and +2.8 eV, and isn't a charge transition level. An orbital of both spins that lay wholly on those atoms would count as two states. The defect's charge state counts from the clean site, and is inferred from the count of electrons, the spin and the electrode's gain of Bader electrons, where those agree. Other charge states are given if they were found within 0.7 eV in r²SCAN, or 0.35 in HSE06. The electrode's gain is a tenth to four fifths of the charge, since the oxide's polarisation offsets part of it, and its outer layer can take part.", "the_site_in_the_clean_stack_in_r²SCAN": [{"atom": "Zr184", "bonds_angstrom": ["O 2.04", "O 2.08", "O 2.15", "O 2.17", "O 2.17", "O 2.24", "O 2.26"], "bader_charge": 2.69}], "formation_energy_eV": {"HSE06": 1.21, "LAK": 1.65, "r²SCAN": 1.41}, "inferred_charge_state": {"HSE06": "−1", "LAK": "−1", "r²SCAN": "−1"}, "electron_barrier_of_the_clean_interface_eV": {"HSE06": 1.65, "LAK": 1.42, "r²SCAN": 1.39}, "agreement_of_the_functionals": {"formation_energy": "the same sign in all, with a spread of 0.44 eV, or 31% of its mean size"}, "relaxed_structure": {"HSE06": {"bonds_angstrom": {"La301": {"O200": 2.25, "O176": 2.27, "O172": 2.35, "O188": 2.38, "O194": 2.42, "O190": 2.44, "O168": 2.46}}, "largest_move_of_a_host_atom_angstrom": {"within 5 Å": 0.34, "beyond": 0.07}, "near_atoms_angstrom": {"La301": [0.0, 0.0, 0.0], "O200": [0.93, -1.05, 1.77], "O176": [-0.37, -1.76, -1.38], "O172": [1.3, 1.11, -1.62], "O188": [-1.92, -1.13, 0.84], "O194": [-1.4, 1.51, 1.28], "O190": [1.47, 1.52, 1.21], "O168": [-1.53, 1.12, -1.57], "O164": [2.4, -1.62, -1.77], "Zr180": [-1.93, -2.78, -0.38], "Zr204": [2.6, 0.04, 2.31], "Zr158": [-0.05, 2.45, -2.56], "Zr203": [-2.75, 0.03, 2.26], "Zr206": [-0.03, 2.32, 2.7], "Zr178": [2.62, 2.4, -0.36], "Zr177": [-2.71, 2.34, -0.3], "O187": [3.49, -1.01, 0.79]}}, "r²SCAN": {"bonds_angstrom": {"La301": {"O200": 2.25, "O176": 2.27, "O172": 2.35, "O188": 2.39, "O194": 2.44, "O190": 2.45, "O168": 2.46}}, "largest_move_of_a_host_atom_angstrom": {"within 5 Å": 0.39, "beyond": 0.09}}}, "electrons": {"HSE06": {"oxide_edges_nearest_the_defect_in_the_clean_stack_eV": {"valence": -3.53, "conduction": 1.68}, "those_edges_as_the_layer_of_defects_shifts_them_eV": {"valence": -3.22, "conduction": 1.99}, "peaks_that_it_adds_in_that_gap": "none found", "bader_electrons_gained_by_the_electrode": -0.35, "bader_charges": {"La301": 2.18, "O200": -1.33, "O176": -1.34, "O172": -1.38, "O188": -1.33, "O194": -1.39, "O190": -1.39}, "their_changes_from_the_clean_stack": {"O200": 0.01, "O176": 0.01, "O172": 0.01, "O188": 0.01, "O194": 0.0, "O190": 0.01}, "spin_on_the_near_atoms_muB": 0.0, "shift_of_the_oxide's_bands_eV_by_distance_from_that_interface": {"4 Å": 0.14, "8 Å": 0.31, "12 Å": 0.3, "15 Å": 0.21, "18 Å": 0.1}}, "LAK": {"oxide_edges_nearest_the_defect_in_the_clean_stack_eV": {"valence": -2.82, "conduction": 1.47}, "those_edges_as_the_layer_of_defects_shifts_them_eV": {"valence": -2.51, "conduction": 1.78}, "peaks_that_it_adds_in_that_gap": "none found", "bader_electrons_gained_by_the_electrode": -0.35, "bader_charges": {"La301": 2.17, "O200": -1.32, "O176": -1.33, "O172": -1.37, "O188": -1.32, "O194": -1.38, "O190": -1.38}, "their_changes_from_the_clean_stack": {"O200": 0.02, "O176": 0.01, "O172": 0.02, "O188": 0.02, "O194": 0.01, "O190": 0.01}, "spin_on_the_near_atoms_muB": 0.0, "shift_of_the_oxide's_bands_eV_by_distance_from_that_interface": {"4 Å": 0.15, "8 Å": 0.29, "12 Å": 0.29, "15 Å": 0.21, "18 Å": 0.11}}, "r²SCAN": {"oxide_edges_nearest_the_defect_in_the_clean_stack_eV": {"valence": -2.72, "conduction": 1.44}, "those_edges_as_the_layer_of_defects_shifts_them_eV": {"valence": -2.41, "conduction": 1.75}, "peaks_that_it_adds_in_that_gap": "none found", "bader_electrons_gained_by_the_electrode": -0.33, "bader_charges": {"La301": 2.14, "O200": -1.3, "O176": -1.31, "O172": -1.36, "O188": -1.3, "O194": -1.36, "O190": -1.36}, "their_changes_from_the_clean_stack": {"O200": 0.02, "O176": 0.01, "O172": 0.02, "O188": 0.02, "O194": 0.01, "O190": 0.01}, "spin_on_the_near_atoms_muB": 0.0, "shift_of_the_oxide's_bands_eV_by_distance_from_that_interface": {"4 Å": 0.15, "8 Å": 0.3, "12 Å": 0.29, "15 Å": 0.21, "18 Å": 0.11}}}, "run_times": ["search of the defect's forms with the learned potential PET-MAD (300 atoms): 133 s on 16 vCPUs (Intel Xeon).", "relaxation with r²SCAN (300 atoms): 106 s on 16 vCPUs (AMD EPYC).", "single point with r²SCAN, 2 runs (300 atoms): 220 to 576 s each on 32 vCPUs (AMD EPYC).", "relaxation with r²SCAN, 3 runs (300 atoms): 605 to 1,082 s each on 32 vCPUs (AMD EPYC 9755).", "relaxations with a learned potential, and not DFT (300 atoms): 16 s on one shared H100.", "single point with r²SCAN, 2 runs (300 atoms): 18 to 46 s each on one H100.", "single point with HSE06 (300 atoms): 459 s on one H200.", "relaxation with HSE06 (300 atoms): 44 s on one H200.", "single point with HSE06, 2 runs (300 atoms): 235 to 248 s each on one H100.", "relaxation with HSE06 (300 atoms): 63 s on one H100.", "single point with LAK (300 atoms): 577 s on 32 vCPUs (AMD EPYC).", "single point with LAK (300 atoms): 58 s on one H100."]}